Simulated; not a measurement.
{"material": "Mo(110) on Ni₂Si(101) (Co₂Si structure)", "family": "metal films on silicides and a germanide", "design": {"metal": "Mo(110)", "substrate": "Ni2Si(101)"}, "interface": "Mo(110) on Ni₂Si(101) (Co₂Si structure)", "metal_structure": "bcc", "model": "A clean film on a clean face, at 0 K. It is strained to a common cell with at least six of its atoms to a layer, and never to a smaller one or a multiple of that, even where the two lattices match, so it usually meets the face at many different sites. The work of adhesion is the work to part them, or twice the metal's surface energy if that is less. The contact angle follows from it by the Young–Dupré equation.", "method": "r²SCAN+rVV10 with PAW at 450 eV, in the DFT code. The learned potential PET-MAD searched for the face's reconstruction and the film's placing, and DFT relaxed the lowest that it found, with the ceramic's lower half held and the film's outer layers rigid. There is no dipole correction. Each material's crystal and surface energy, and an insulator's band edges, were calculated once beforehand, and aren't among this design's timed runs.", "check_against_measurements": {"summary": "No measurement of wetting was found for these crystals, so the values are unchecked. On insulating oxides and halides, the same method's changes were 0.73 J/m² off, against 0.84 for predicting none.", "properties": {}}, "work_of_adhesion_J_per_m2": 4.65, "work_to_part_J_per_m2": 4.65, "work_to_part_before_sides_relax_J_per_m2": 4.95, "work_to_part_by_PET_MAD_J_per_m2": 3.97, "given_back_as_sides_relax_J_per_m2": {"film": 0.16, "ceramic": 0.14}, "contact_angle_degrees": 68, "metal_surface_energy_J_per_m2": 3.37, "ceramic_surface_energy_mean_of_both_faces_J_per_m2": 2.36, "first_layer_above_highest_ceramic_atom_angstrom": 1.88, "first_layer_to_nearest_ceramic_atom": {"Mo–Si": {"least_angstrom": 2.45, "mean_angstrom": 2.75, "film_atoms": 9, "film_atoms_near_the_least": 6, "near_means_within_angstrom": 0.35}, "Mo–Ni": {"least_angstrom": 2.49, "mean_angstrom": 2.61, "film_atoms": 9, "film_atoms_near_the_least": 9, "near_means_within_angstrom": 0.35}}, "in_the_top_angstrom_of_a_cell_of_the_bare_face": "2 Si and 3 Ni", "area_angstrom2": 63.1, "film_principal_strains": [0.0465, -0.0407], "angle_as_laid_between_film_shortest_in_plane_bond_and_face_shortest_repeat_degrees": 21.1, "k_mesh": [4, 3, 1], "crystals": ["Ni₂Si is indexed in Pnma, with a = 4.908 Å, b = 3.693 Å, c = 6.997 Å, as DFT relaxed it. It started from the Crystallography Open Database's entry 2310985, which PET-MAD relaxed first."], "structure_relaxed_by_PET_MAD": {"cell_angstrom": [[0.0, 7.386, 0.0], [-8.547, 0.0, 0.0], [0.0, 0.0, 30.554]], "elements": ["Si", "Si", "Ni", "Ni", "Ni", "Ni", "Ni", "Ni", "Si", "Si", "Ni", "Ni", "Ni", "Ni", "Si", "Si", "Ni", "Ni", "Ni", "Ni", "Ni", "Ni", "Si", "Si", "Si", "Si", "Ni", "Ni", "Ni", "Ni", "Ni", "Ni", "Si", "Si", "Ni", "Ni", "Ni", "Ni", "Si", "Si", "Ni", "Ni", "Ni", "Ni", "Ni", "Ni", "Si", "Si", "Si", "Si", "Ni", "Ni", "Ni", "Ni", "Ni", "Ni", "Si", "Si", "Ni", "Ni", "Ni", "Ni", "Si", "Si", "Ni", "Ni", "Ni", "Ni", "Ni", "Ni", "Si", "Si", "Mo", "Mo", "Mo", "Mo", "Mo", "Mo", "Mo", "Mo", "Mo", "Mo", "Mo", "Mo", "Mo", "Mo", "Mo", "Mo", "Mo", "Mo", "Mo", "Mo", "Mo", "Mo", "Mo", "Mo", "Mo", "Mo", "Mo", "Mo", "Mo", "Mo", "Mo", "Mo", "Mo", "Mo", "Mo", "Mo"], "positions_angstrom": [[-4.565, 0.921, 5.5], [-4.565, 4.615, 5.5], [-2.954, 2.768, 5.728], [-2.954, 6.461, 5.728], [-6.806, 0.922, 6.047], [-6.806, 4.615, 6.047], [-0.358, 2.768, 5.968], [-0.358, 6.461, 5.968], [-1.615, 0.921, 5.98], [-1.615, 4.614, 5.98], [-5.164, 2.768, 6.659], [-5.164, 6.461, 6.659], [-3.466, 0.922, 7.516], [-3.466, 4.615, 7.516], [-7.253, 2.769, 7.457], [-7.253, 6.462, 7.457], [-0.068, 0.922, 7.761], [-0.068, 4.616, 7.761], [-1.872, 2.77, 7.993], [-1.872, 6.463, 7.993], [-5.942, 0.923, 8.396], [-5.942, 4.616, 8.396], [-4.159, 2.769, 8.668], [-4.159, 6.462, 8.668], [-1.65, 0.923, 9.381], [-1.65, 4.616, 9.381], [-8.43, 2.77, 9.55], [-8.43, 6.463, 9.55], [-3.958, 0.923, 10.061], [-3.958, 4.616, 10.061], [-5.89, 2.77, 10.109], [-5.89, 6.463, 10.109], [-7.248, 0.923, 10.306], [-7.248, 4.616, 10.306], [-2.325, 2.77, 10.574], [-2.325, 6.463, 10.574], [-0.695, 0.919, 11.454], [-0.697, 4.611, 11.459], [-4.297, 2.772, 11.78], [-4.295, 6.461, 11.785], [-5.651, 0.924, 11.984], [-5.661, 4.62, 11.977], [-7.58, 2.76, 11.969], [-7.584, 6.462, 11.974], [-3.055, 0.923, 12.387], [-3.071, 4.611, 12.411], [-1.337, 2.763, 12.682], [-1.327, 6.458, 12.681], [-7.503, 0.906, 13.361], [-7.522, 4.621, 13.351], [-5.691, 2.791, 13.707], [-5.713, 6.468, 13.712], [-1.282, 0.923, 14.092], [-1.27, 4.602, 14.088], [-3.063, 2.755, 14.204], [-3.035, 6.462, 14.201], [-4.392, 0.923, 14.355], [-4.352, 4.603, 14.434], [-8.166, 2.75, 14.492], [-8.195, 6.463, 14.561], [-6.382, 0.99, 15.38], [-6.406, 4.62, 15.35], [-1.502, 2.728, 15.992], [-1.547, 6.454, 16.024], [-2.951, 0.952, 16.117], [-2.794, 4.555, 16.145], [-4.746, 2.835, 16.143], [-4.66, 6.386, 16.043], [-0.19, 0.905, 16.298], [-0.114, 4.557, 16.27], [-7.121, 2.806, 16.51], [-6.915, 6.521, 16.445], [-3.057, 10.049, 18.248], [-2.055, 7.584, 18.394], [-1.238, 12.532, 18.431], [-5.793, 10.0, 18.564], [-4.934, 7.586, 18.286], [-4.024, 12.5, 18.333], [-0.229, 10.047, 18.412], [-7.772, 7.595, 18.551], [-6.856, 12.4, 18.383], [-2.112, 11.272, 20.576], [-1.178, 8.808, 20.603], [-0.197, 6.33, 20.598], [-4.905, 11.264, 20.596], [-3.956, 8.78, 20.58], [-3.077, 6.348, 20.566], [-7.799, 11.264, 20.604], [-6.83, 8.789, 20.63], [-5.872, 6.324, 20.575], [-3.043, 10.027, 22.831], [-2.093, 7.565, 22.831], [-1.144, 12.489, 22.831], [-5.892, 10.027, 22.831], [-4.942, 7.565, 22.831], [-3.993, 12.489, 22.831], [-0.194, 10.027, 22.831], [-7.791, 7.565, 22.831], [-6.842, 12.489, 22.831], [-2.093, 11.258, 25.054], [-1.144, 8.796, 25.054], [-0.194, 6.334, 25.054], [-4.942, 11.258, 25.054], [-3.993, 8.796, 25.054], [-3.043, 6.334, 25.054], [-7.791, 11.258, 25.054], [-6.841, 8.796, 25.054], [-5.892, 6.334, 25.054]]}, "structure_relaxed_by_DFT": {"cell_angstrom": [[0.0, 7.386, 0.0], [-8.547, 0.0, 0.0], [0.0, 0.0, 30.554]], "elements": ["Si", "Si", "Ni", "Ni", "Ni", "Ni", "Ni", "Ni", "Si", "Si", "Ni", "Ni", "Ni", "Ni", "Si", "Si", "Ni", "Ni", "Ni", "Ni", "Ni", "Ni", "Si", "Si", "Si", "Si", "Ni", "Ni", "Ni", "Ni", "Ni", "Ni", "Si", "Si", "Ni", "Ni", "Ni", "Ni", "Si", "Si", "Ni", "Ni", "Ni", "Ni", "Ni", "Ni", "Si", "Si", "Si", "Si", "Ni", "Ni", "Ni", "Ni", "Ni", "Ni", "Si", "Si", "Ni", "Ni", "Ni", "Ni", "Si", "Si", "Ni", "Ni", "Ni", "Ni", "Ni", "Ni", "Si", "Si", "Mo", "Mo", "Mo", "Mo", "Mo", "Mo", "Mo", "Mo", "Mo", "Mo", "Mo", "Mo", "Mo", "Mo", "Mo", "Mo", "Mo", "Mo", "Mo", "Mo", "Mo", "Mo", "Mo", "Mo", "Mo", "Mo", "Mo", "Mo", "Mo", "Mo", "Mo", "Mo", "Mo", "Mo", "Mo", "Mo"], "positions_angstrom": [[-4.565, 0.921, 5.5], [-4.565, 4.615, 5.5], [-2.954, 2.768, 5.728], [-2.954, 6.461, 5.728], [-6.806, 0.922, 6.047], [-6.806, 4.615, 6.047], [-0.358, 2.768, 5.968], [-0.358, 6.461, 5.968], [-1.615, 0.921, 5.98], [-1.615, 4.614, 5.98], [-5.164, 2.768, 6.659], [-5.164, 6.461, 6.659], [-3.466, 0.922, 7.516], [-3.466, 4.615, 7.516], [-7.253, 2.769, 7.457], [-7.253, 6.462, 7.457], [-0.068, 0.922, 7.761], [-0.068, 4.616, 7.761], [-1.872, 2.77, 7.993], [-1.872, 6.463, 7.993], [-5.942, 0.923, 8.396], [-5.942, 4.616, 8.396], [-4.159, 2.769, 8.668], [-4.159, 6.462, 8.668], [-1.65, 0.923, 9.381], [-1.65, 4.616, 9.381], [-8.43, 2.77, 9.55], [-8.43, 6.463, 9.55], [-3.958, 0.923, 10.061], [-3.958, 4.616, 10.061], [-5.89, 2.77, 10.109], [-5.89, 6.463, 10.109], [-7.248, 0.923, 10.306], [-7.248, 4.616, 10.306], [-2.325, 2.77, 10.574], [-2.325, 6.463, 10.574], [-0.697, 0.924, 11.443], [-0.7, 4.614, 11.444], [-4.302, 2.773, 11.745], [-4.307, 6.462, 11.746], [-5.654, 0.926, 11.966], [-5.665, 4.621, 11.958], [-7.589, 2.77, 11.976], [-7.599, 6.462, 11.989], [-3.084, 0.92, 12.41], [-3.094, 4.618, 12.424], [-1.349, 2.769, 12.655], [-1.345, 6.463, 12.651], [-7.434, 0.91, 13.385], [-7.436, 4.625, 13.395], [-5.641, 2.795, 13.685], [-5.658, 6.466, 13.697], [-1.235, 0.929, 14.046], [-1.216, 4.605, 14.039], [-3.046, 2.766, 14.193], [-3.003, 6.467, 14.204], [-4.364, 0.921, 14.394], [-4.323, 4.615, 14.453], [-8.129, 2.755, 14.469], [-8.174, 6.469, 14.53], [-6.339, 0.999, 15.398], [-6.344, 4.619, 15.396], [-1.459, 2.756, 15.922], [-1.511, 6.467, 16.014], [-2.884, 0.989, 16.102], [-2.755, 4.561, 16.128], [-4.707, 2.824, 16.137], [-4.62, 6.407, 16.051], [-0.167, 0.935, 16.265], [-0.089, 4.576, 16.238], [-7.114, 2.803, 16.496], [-6.909, 6.53, 16.408], [-3.043, 10.06, 18.233], [-2.043, 7.583, 18.364], [-1.216, 12.534, 18.387], [-5.774, 9.992, 18.534], [-4.9, 7.59, 18.258], [-4.025, 12.483, 18.294], [-0.219, 10.03, 18.404], [-7.744, 7.582, 18.514], [-6.859, 12.402, 18.351], [-2.096, 11.27, 20.558], [-1.163, 8.815, 20.58], [-0.184, 6.336, 20.594], [-4.899, 11.262, 20.579], [-3.96, 8.787, 20.566], [-3.064, 6.349, 20.549], [-7.785, 11.267, 20.58], [-6.83, 8.793, 20.62], [-5.863, 6.322, 20.562], [-3.034, 10.032, 22.793], [-2.085, 7.57, 22.793], [-1.135, 12.494, 22.793], [-5.883, 10.032, 22.793], [-4.934, 7.57, 22.793], [-3.984, 12.494, 22.793], [-0.186, 10.032, 22.793], [-7.783, 7.57, 22.793], [-6.833, 12.494, 22.793], [-2.085, 11.263, 25.016], [-1.135, 8.801, 25.016], [-0.186, 6.339, 25.016], [-4.934, 11.263, 25.016], [-3.984, 8.801, 25.016], [-3.034, 6.339, 25.016], [-7.783, 11.263, 25.016], [-6.833, 8.801, 25.016], [-5.883, 6.339, 25.016]]}, "run_times": ["search of a film's placings with PET-MAD (108 atoms): 127 s on 16 vCPUs (AMD EPYC).", "r²SCAN+rVV10 relaxation of a slab, 5 runs (36 to 108 atoms): 74 to 783 s each on 16 vCPUs (AMD EPYC, Intel Xeon)."]}